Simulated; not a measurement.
{"formula": "Mn2VO4", "space_group": "Cm", "property": "orbital make-up of the electronic states", "method": {"name": "r²SCAN+U (U = 1.7 eV on Mn and 1 eV on V), with Löwdin's projections of the states", "program": "our DFT code", "known_error": "In our tests on eleven compounds of Cr to Ni, VASP's U, which acts on other orbitals than our DFT code's, gave the d states 1 to 9 points more of the valence edge, in one made the lowest empty state another band's, and moved the d states' centre up by up to 0.4 eV and the anion's p down by up to 0.6 in the five where those were compared, while another choice of orbitals often changes a share by 10 to 60% of itself."}, "notes": ["Our DFT code projects the states on free atoms' orbitals, made orthogonal by Löwdin's method, and our own script averages over energy, so counts and shares are approximate.", "A shell's centre is the mean energy of the middle 80% of its filled states, over all its element's atoms, and its marks are the means around their 10% and 90% points. Its count includes its share of the bonds, so a formally empty shell has one too.", "What a shell has below the lowest energy that is counted, as in the 2s bands of N, O and F, is left out, so its count can be short.", "Energies are from the valence-band top, and states are counted down to −12 eV. A shell may have gaps between its marks, so its centre is a mean and needn't be a level. Weight in a distant band can pull a mark far out, and the centre too.", "The U lowers the filled states of the shell that it acts on and raises the empty ones, so these figures depend on its size.", "The shares of the highest filled and the lowest empty state are means over any states that are degenerate with them. Those within 0.3 eV can differ, since a flatter band nearby can outweigh that state.", "The rest of the states lies in shells that aren't named, such as most elements' outer s, or in no orbital, as between the atoms. Most metals' empty p shells aren't projected on, so their neighbours' counts and shares take in part of that weight.", "The remaining notes are on the crystal's structure and ground state.", "In our tests on oxides, the gap in r²SCAN with a U missed measured ones by 0.5 eV on average, and was about as often too wide as too narrow.", "r²SCAN+U can choose the wrong magnetic order, or give one to a crystal that really has none.", "With a U, an order of the d orbitals can distort a crystal far more than it really does."], "caution": "The crystal's structure or ground state is in some doubt; see the notes after the results.", "structure": {"cell": {"a": 10.444, "b": 6.059, "c": 6.101, "beta": 125.53}, "sites": [["Mn", "2a", 0, 0, 0], ["Mn", "2a", 0.3761, 0, 0.6069], ["Mn", "4b", 0.1284, 0.246, 0.6162], ["V", "2a", 0.3771, 0, 0.1038], ["V", "2a", 0.7552, 0, 0.2241], ["O", "2a", 0.1297, 0, 0.4086], ["O", "2a", 0.1411, 0, 0.8786], ["O", "2a", 0.6267, 0, 0.3413], ["O", "2a", 0.6322, 0, 0.8341], ["O", "4b", 0.3616, 0.2263, 0.8649], ["O", "4b", 0.3897, 0.2383, 0.3535]], "relaxed_in": "r²SCAN+U (U = 1.7 eV on Mn and 1 eV on V)", "starting_structure": "a calculated one from the Materials Project"}, "values": {"filled_shells": {"Mn 3d": {"electrons_per_atom": 5.1, "centre_eV": -3.74, "lower_mark_eV": -6.4, "upper_mark_eV": -1.2}, "V 3d": {"electrons_per_atom": 3.1, "centre_eV": -2.83, "lower_mark_eV": -6.2, "upper_mark_eV": -0.3}, "O 2p": {"electrons_per_atom": 5.1, "centre_eV": -4.71, "lower_mark_eV": -6.6, "upper_mark_eV": -2.2}}, "shares_within_0.3_eV_of_the_valence_band_top_percent": {"V 3d": 48, "O 2p": 34, "Mn 3d": 15, "the rest": 3}, "shares_within_0.3_eV_of_the_conduction_band_bottom_percent": {"Mn 3d": 39, "O 2p": 35, "V 3d": 19, "the rest": 7}, "shares_of_the_highest_filled_state_percent": {"O 2p": 49, "Mn 3d": 29, "V 3d": 20, "the rest": 2}, "shares_of_the_lowest_empty_state_percent": {"Mn 3d": 46, "O 2p": 36, "V 3d": 10, "the rest": 8}, "other_spins_edge_below_the_valence_band_top_eV": 0.36, "other_spins_edge_above_the_conduction_band_bottom_eV": 1.81, "top_and_bottom_have_opposite_spins": false}, "ground_state": {"method": "r²SCAN+U", "program": "our DFT code", "energy_above_hull_meV_per_atom": 75, "magnetic_order": "ferrimagnetic"}, "notes_on_the_results": {"notes": ["The remaining notes are on the crystal's structure and ground state.", "The crystal's relaxation began in space group R3m with 14 atoms in the primitive cell, and didn't keep that symmetry.", "Another structure of this formula, one built by analogy in space group C2/c, lies 66 meV per atom below the crystal.", "Against the structure on which the magnetic orders were first compared, the lowest one's relaxation strains the crystal by up to 1.1% and shifts atoms by up to 0.15 Å.", "The electrons with a U may settle in several states, and this is the lowest that a search found in this cell."]}, "run_times": {"this_property": ["Our DFT code, r²SCAN+U single point with density of states (14 atoms, 7×7×7 k-mesh, 13×13×13 k-mesh for the density of states, spin-polarised): 5.0 min on 16 vCPUs (Intel Xeon)."]}}